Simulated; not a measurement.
{"formula": "NbZn3Ga3", "space_group": "R-3m", "property": "electric field gradients and quadrupole couplings", "method": {"name": "r²SCAN", "program": "dft", "known_error": "In our tests on 74 crystals, 83 quadrupole couplings of various elements lay typically 10% from the measured ones, and within 25% four times in five, though small ones can be far off."}, "notes": ["The gradients are for atoms at rest. Vzz is the tensor's principal value of largest size. A coupling is the size of eQVzz/h, for the isotope's tabulated quadrupole moment Q (Stone, IAEA, INDC(NDS)-0833, 2021)."], "caution": "Some of these results are doubtful; see the notes after them.", "structure": {"cell": {"a": 5.415, "c": 13.824}, "sites": [["Nb", "3a", 0, 0, 0], ["Zn", "9d", 0.5, 0, 0.5], ["Ga", "9e", 0.5, 0, 0]], "relaxed_in": "r²SCAN", "starting_structure": "a calculated one from the Materials Project"}, "values": {"sites": {"Nb": {"Vzz_1e21_V_per_m2": -1.27, "asymmetry": 0.0, "isotope": "93Nb", "quadrupole_coupling_size_MHz": 9.79, "highest_NQR_line_MHz": 1.63}, "Zn": {"Vzz_1e21_V_per_m2": -8.2, "asymmetry": 0.55, "isotope": "67Zn", "quadrupole_coupling_size_MHz": 24.2, "highest_NQR_line_MHz": 6.89}, "Ga": {"Vzz_1e21_V_per_m2": -10.3, "asymmetry": 0.38, "Vzz_axis": "at right angles to c (towards a neighbouring Nb)", "isotope": "69Ga", "quadrupole_coupling_size_MHz": 42.7, "highest_NQR_line_MHz": 21.9}}}, "ground_state": {"method": "r²SCAN", "program": "dft", "energy_above_hull_meV_per_atom": 0, "magnetic_order": "none"}, "notes_on_the_results": {"notes": ["By Löwdin's projections, Ga's p orbital along the axis of Vzz holds 0.90 electrons, and the two across it 0.78 each on average. These counts move charge from anions to cations, so they compare only between sites with like neighbours, and to about 0.03 electron. In our tests an imbalance of under 0.2 electron followed the gradient poorly.", "At Nb and Zn, a coarser mesh of k-points may change the gradient by up to a quarter, or by 0.04 × 10²¹ V/m² where it is small."]}, "run_times": {"this_property": ["r²SCAN single point with electric field gradients (7 atoms, 15×15×15 k-mesh): 14 s on 16 vCPUs (AMD EPYC).", "r²SCAN single point with electric field gradients (7 atoms, 12×12×12 k-mesh): 21 s on 4 vCPUs (AMD EPYC).", "r²SCAN single point (7 atoms, 9×9×9 k-mesh): 22 s on 4 vCPUs (AMD EPYC).", "Together these used 6.6 vCPU-minutes."]}}